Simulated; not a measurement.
{"formula": "YPtGe", "space_group": "P-6m2", "property": "electric field gradients and quadrupole couplings", "method": {"name": "r²SCAN", "program": "dft", "known_error": "These runs use's own PAW data, which differ from the ground state's."}, "notes": ["The gradients are for atoms at rest. Vzz is the tensor's principal value of largest size. A coupling is the size of eQVzz/h, for the isotope's tabulated quadrupole moment Q (Stone, IAEA, INDC(NDS)-0833, 2021).", "Spin–orbit coupling is left out, which can move the gradients at and beside Pt. In our tests it moved some heavy elements' by next to nothing, and Bi's in Bi₂Se₃ by over half.", "We haven't compared a gradient at Pt with measurement, so the known error doesn't cover it."], "caution": "Some of these results are doubtful; see the notes after them.", "values": {"sites": {"Y": {"Vzz_1e21_V_per_m2": 0.01}, "Pt": {"Vzz_1e21_V_per_m2": 44.3, "asymmetry": 0.0, "Vzz_axis": "along c"}, "Ge": {"Vzz_1e21_V_per_m2": 11.2, "asymmetry": 0.0, "isotope": "73Ge", "quadrupole_coupling_size_MHz": 53.2, "highest_NQR_line_MHz": 8.86}}}, "structure": {"cell": {"a": 4.364, "c": 3.615}, "sites": [["Y", "1a", 0, 0, 0], ["Pt", "1d", "1/3", "2/3", 0.5], ["Ge", "1f", "2/3", "1/3", 0.5]], "relaxed_in": "r²SCAN", "starting_structure": "a calculated one from the Materials Project"}, "ground_state": {"method": "r²SCAN", "program": "dft", "energy_above_hull_meV_per_atom": 49, "magnetic_order": "none"}, "notes_on_the_results": {"notes": ["By Löwdin's projections in the DFT code, Pt's d orbitals hold 9.03 electrons, and dxy + dx²−y² − (dxz + dyz)/2 − dz² is −0.11, with z along the axis of Vzz. These counts move charge from anions to cations, so they compare only between sites with like neighbours, and to about 0.03 electron. A positive imbalance makes Vzz more positive, but uneven p orbitals, which aren't counted, often outweigh it.", "The gradient at Pt is what is left of large parts that cancel.", "At Y and Ge, a coarser mesh of k-points may change the gradient by up to a quarter, or by 0.04 × 10²¹ V/m² where it is small.", "At Y the asymmetry comes out as 0.00. Only Vzz is given as a value, and it shows only that the gradient is near zero, since in a metal so small a one may be mostly the k-mesh's noise.", "The remaining notes are on the crystal's structure and ground state.", "The crystal lies 49 meV per atom above another structure of this formula, one built by analogy with a form of SmPtGe, in space group Pmmn.", "Another structure of this formula, one from the Materials Project in space group Pnma, lies 45 meV per atom below the crystal."]}, "run_times": {"this_property": ["r²SCAN single point with electric field gradients (3 atoms, 20,956 k-points): 2.8 min on 4 vCPUs (Intel Xeon).", "r²SCAN single point with electric field gradients on a coarser k-mesh as a check (3 atoms, 8,303 k-points): 66 s on 4 vCPUs (Intel Xeon).", "r²SCAN single point (3 atoms, 4,050 k-points): 36 s on 4 vCPUs (Intel Xeon).", "Together these used 18 vCPU-minutes."]}}